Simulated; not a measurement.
{"subject": "Diffusion of one Pt adatom at an A step (with a square microfacet) of Pt(111)", "series": ["Adatoms at an A step (with a square microfacet) of Pt(111), in which the adatom changes", "Pt adatoms at an A step (with a square microfacet) of metals' close-packed faces, in which the substrate's metal changes", "Metals' own adatoms at an A step (with a square microfacet) of metals' close-packed faces, in which the metal changes"], "substrate": "The cell has Pt₈₀ and one adatom, in 11.08 × 11.42 Å at 90°, and is 24.5 Å high. It was cut from the fcc crystal (a = 3.918 Å in PBEsol), with close-packed rows along x, and its lowest 40 atoms are held. The slab is the vicinal (3 2 2) face, whose straight steps have no kinks and lie only four or five rows apart. The clean slab was relaxed in each semilocal method, also from one random shake, which found nothing lower by over 0.02 eV. No other reconstruction was tried, whatever the real face does.", "method": {"PBEsol": "Plane-wave PAW in the DFT code, with a cutoff of 420 eV (the middle of a smooth one), 3 × 3 k-points centred on Γ, Gaussian smearing of 0.15 eV extrapolated to zero, and a dipole correction. Sites and saddles were run without spin, unless a test of each found a lower magnetic state. Each site and saddle is converged to 0.03 eV/Å on DFT's own forces, and each saddle's DFT curvature along its path is negative or nearly zero, unless a doubt says otherwise. Forces had an SCF tolerance of 1e-6 eV an atom, which is looser than the default. Each energy had the default, and the program's search for lower electronic states. In a magnetic slab that search keeps the order of the slab's moments.", "r²SCAN+rVV10": "Converged in the same way at its own lattice constant (+0.2%), with a cutoff of 570 eV. Its points began at PBEsol's, and it had no search of its own for other sites or paths.", "RPBE": "Converged in the same way at its own lattice constant (+1.9%), with a cutoff of 420 eV. Its points began at PBEsol's, and it had no search of its own for other sites or paths.", "search": "The learned potential PET-MAD-S v1.6.0 and then PET-OMAD-S v1.0.0, corrected to this case's 38 PBEsol points, proposed the structures. From 19 unlike places it found 7 sites and traced 5 paths between sites, and 3 exchanges with one surface atom, of which DFT followed the lowest if it came within about 0.6 eV of the hops. Every energy here is DFT's, but which sites a saddle joins, and the stability of each point in other directions, rest on that corrected potential.", "left_out": "The energies have no zero-point or thermal part, and no spin–orbit coupling. The cell is neutral, and the surface has no defects but those named."}, "known_errors": ["Against 5 measured barriers along steps, r²SCAN+rVV10's median error is 35% (0.27 eV), and against 10 measured Ehrlich–Schwoebel barriers it is 0.15 eV (120% of their mean size), with 0.68 eV the worst. PBEsol's are 39% and 136%, and RPBE's 30% and 98%. Always guessing the median measured value would err by 18% and 0.05 eV (44%), so both miss our marks. It was noticed afterwards that one measured descent probably counts from a trap at the step's brink. Counted so, r²SCAN+rVV10's median error falls to 0.10 eV (85%), which still misses. Real steps have kinks, at which descent can be easier. On flat faces, mostly of metals, r²SCAN+rVV10's barriers have a median error of 26% against 87 measurements, which misses our mark of 20%.", "Against 26 measured adsorption energies of metal atoms, nearly all on metals, r²SCAN+rVV10's median error is 26% (0.53 eV; always guessing the measured median gives 15%), and it binds too strongly in 21. That misses our mark of 10%.", "A harder search from other starts, begun on another potential, was made for 7 random cases of this sort (1 slower one had not ended, and may do worse). It changed none of 27 barriers by over 0.03 eV, and 1 more had a value in only one of the searches. Rearranged structures are only met by chance, and it met one over 0.1 eV below the usual search's lowest in none of those cases.", "In 4 random cases at steps, one more layer with a finer k-mesh and more vacuum changed barriers by a mean of 0.02 eV (4% of their mean size) and at most 0.05 eV, and adsorption energies by a mean of 0.01 eV (1% or less of their mean size) and at most 0.01 eV. It changed one case's Ehrlich–Schwoebel barriers by more, from +0.09 to -0.06 eV by a hop, and from -0.07 to -0.16 by exchange. Wider terraces weren't tried. "], "meanings": "An adsorption energy is from the clean slab and the free atom, and is negative where the atom binds. The terrace's hop runs along the step, between the first and second rows behind the edge's own. A barrier for descending counts from the lowest site at the brink, or from the terrace's if the brink has none. An Ehrlich–Schwoebel barrier is the descent's saddle less that of the terrace's hop. In an exchange the adatom takes the place of an atom of the edge, and pushes it out to the step's foot. Exchange on the terrace and along the foot isn't covered, though on some (100) faces it is the terrace's easier move.", "doubts": ["Some of these results are doubtful; see the notes after them."], "energies_eV": {"barrier for hopping on the terrace": {"PBEsol": 0.282, "r²SCAN+rVV10": 0.319, "RPBE": 0.264}, "barrier for hopping along the step's foot": {"PBEsol": 0.908, "r²SCAN+rVV10": 0.87, "RPBE": 0.786}, "barrier for descending by a hop": {"PBEsol": 0.461, "r²SCAN+rVV10": 0.495, "RPBE": 0.355}, "Ehrlich–Schwoebel barrier, by a hop": {"PBEsol": -0.085}, "barrier for descending by exchange": {"PBEsol": 0.35, "r²SCAN+rVV10": 0.381, "RPBE": 0.312}, "Ehrlich–Schwoebel barrier, by exchange": {"PBEsol": -0.196}, "adsorption energy at the step's foot": {"PBEsol": -6.033, "r²SCAN+rVV10": -5.754, "RPBE": -4.576}}, "agreement_between_methods": ["The barrier for hopping along the step's foot spans 0.122 eV among these 3 methods, or 14% of their mean size.", "The adsorption energy at the step's foot spans 1.457 eV among these 3 methods, or 27% of their mean size.", "Of descent by a hop and descent by exchange, descent by exchange is lower in PBEsol, r²SCAN+rVV10 and RPBE.", "They agree on the sign of each energy that more than one of them gives."], "rates_per_second": {"about": "At 25, 100, 250 and 400 °C, for crossing one copy of that saddle from the site that its barrier counts from, by transition-state theory with no tunnelling or recrossing. Every method takes PBEsol's prefactors, which treat the adatom alone, on a held slab, as a quantum harmonic oscillator. The prefactors haven't been checked against measurements, and an error of 0.1 eV in a barrier changes a rate 49-fold at 25 °C and 5.6-fold at 400 °C.", "hopping on the terrace": {"prefactor": "1.9e12, 1.9e12, 1.9e12, 1.9e12 (from vibrations of 2.3, 2.5 and 4.5 THz at the site, and 3.0 and 4.4 THz across the saddle)", "PBEsol": "3.2e7, 2.9e8, 3.6e9, 1.5e10", "r²SCAN+rVV10": "7.7e6, 9.3e7, 1.6e9, 7.7e9", "RPBE": "6.5e7, 5.2e8, 5.4e9, 2.0e10", "fastest_over_slowest": "8.5, 5.5, 3.4, 2.6"}, "hopping along the step's foot": {"prefactor": "3.5e12, 3.5e12, 3.5e12, 3.5e12 (from vibrations of 2.9, 3.2 and 3.9 THz at the site, and 2.4 and 4.3 THz across the saddle)", "PBEsol": "1.6e-3, 1.9e0, 6.3e3, 5.6e5", "r²SCAN+rVV10": "6.9e-3, 6.2e0, 1.5e4, 1.1e6", "RPBE": "1.8e-1, 8.5e1, 9.4e4, 4.5e6", "fastest_over_slowest": "1.2e2, 44, 15, 8.2"}, "descending by a hop": {"prefactor": "1.8e12, 1.8e12, 1.8e12, 1.8e12 (from vibrations of 2.4, 2.4 and 4.5 THz at the site, and 3.4 and 4.3 THz across the saddle)", "PBEsol": "2.9e4, 1.1e6, 6.5e7, 6.3e8", "r²SCAN+rVV10": "7.7e3, 3.7e5, 3.0e7, 3.5e8", "RPBE": "1.8e6, 2.9e7, 6.8e8, 3.9e9", "fastest_over_slowest": "2.3e2, 78, 22, 11"}, "descending by exchange": {"prefactor": "1.9e12, 1.9e12, 1.9e12, 1.9e12 (assumed to be that for hopping on the terrace, so these rates may be tenfold off or more)", "PBEsol": "2.3e6, 3.6e7, 8.1e8, 4.5e9", "r²SCAN+rVV10": "6.9e5, 1.4e7, 4.0e8, 2.7e9", "RPBE": "1.0e7, 1.2e8, 1.9e9, 8.7e9", "fastest_over_slowest": "15, 8.5, 4.6, 3.3"}}, "sites_and_saddles_in_PBEsol": {"terrace site": {"nearest_neighbours_A": "2 Pt at 2.54, 1 Pt at 2.55", "distance_beyond_the_edge's_row_A": -3.85, "height_over_the_edge's_row_A": 2.07, "most_displaced_atom_of_the_slab": "Pt, by 0.12 Å", "adatom's_Bader_charge_e": -0.02, "adatom's_Hirshfeld_moment_muB": 0.0, "change_in_the_work_function_eV": -0.34, "atoms_around_the_adatom_A": "Pt 0.00 0.00 0.00; Pt 1.48 0.38 -2.04; Pt -1.48 0.38 -2.04; Pt 0.00 -2.01 -1.57; Pt 0.00 2.64 -2.46; Pt 2.79 -1.95 -1.59; Pt -2.79 -1.95 -1.59"}, "saddle on the terrace": {"energy_over_the_terrace_site_eV": 0.282, "nearest_neighbours_A": "2 Pt at 2.49, 1 Pt at 2.87", "distance_beyond_the_edge's_row_A": -3.35, "height_over_the_edge's_row_A": 2.03, "most_displaced_atom_of_the_slab": "Pt, by 0.25 Å", "adatom's_Bader_charge_e": -0.03, "adatom's_Hirshfeld_moment_muB": 0.0, "change_in_the_work_function_eV": -0.31, "adatom's_rough_share_of_the_motion_along_the_path": 0.91, "atoms_around_the_adatom_A": "Pt 0.00 0.00 0.00; Pt 0.83 -1.61 -1.70; Pt -0.75 0.95 -2.18; Pt -2.00 -1.36 -1.54; Pt 2.08 0.81 -2.02; Pt -0.68 -3.76 -1.32; Pt 0.73 3.15 -2.54; Pt -3.47 0.88 -2.10; Pt 3.56 -1.46 -1.66"}, "site at the brink": {"energy_over_the_terrace_site_eV": -0.264, "nearest_neighbours_A": "1 Pt at 2.52, 2 Pt at 2.55", "distance_beyond_the_edge's_row_A": -1.39, "height_over_the_edge's_row_A": 2.01, "most_displaced_atom_of_the_slab": "Pt, by 0.13 Å", "adatom's_Bader_charge_e": -0.05, "adatom's_Hirshfeld_moment_muB": 0.0, "change_in_the_work_function_eV": -0.33, "atoms_around_the_adatom_A": "Pt 0.00 0.00 0.00; Pt 0.00 -1.89 -1.68; Pt 1.47 0.55 -2.00; Pt -1.47 0.55 -2.00; Pt 2.79 -1.78 -1.69; Pt -2.79 -1.78 -1.69; Pt 0.00 2.79 -2.48"}, "saddle of the descent by a hop": {"nearest_neighbours_A": "2 Pt at 2.44", "distance_beyond_the_edge's_row_A": 0.99, "height_over_the_edge's_row_A": 1.69, "most_displaced_atom_of_the_slab": "Pt, by 0.24 Å", "adatom's_Bader_charge_e": -0.08, "adatom's_Hirshfeld_moment_muB": 0.0, "change_in_the_work_function_eV": -0.21, "adatom's_rough_share_of_the_motion_along_the_path": 0.98, "atoms_around_the_adatom_A": "Pt 0.00 0.00 0.00; Pt 1.59 0.55 -1.76; Pt -1.59 0.55 -1.76; Pt 0.00 2.81 -2.18; Pt 1.40 -1.66 -3.40; Pt -1.40 -1.66 -3.40; Pt 0.00 0.65 -4.00"}, "saddle of the descent by exchange": {"energy_over_the_terrace_site_eV": 0.086, "nearest_neighbours_A": "1 Pt at 2.43, 1 Pt at 2.51, 1 Pt at 2.59", "distance_beyond_the_edge's_row_A": -0.44, "height_over_the_edge's_row_A": 1.58, "most_displaced_atom_of_the_slab": "Pt, by 0.96 Å, with its neighbours 1 Pt at 2.43, 1 Pt at 2.51, 1 Pt at 2.54, 1 Pt at 2.62 Å", "adatom's_Bader_charge_e": -0.07, "adatom's_Hirshfeld_moment_muB": 0.0, "change_in_the_work_function_eV": -0.18, "adatom's_rough_share_of_the_motion_along_the_path": 0.33, "atoms_around_the_adatom_A": "Pt 0.00 0.00 0.00; Pt 1.41 -1.47 -1.34; Pt -0.67 1.60 -1.81; Pt -2.06 -0.73 -1.39; Pt 2.16 1.41 -1.75; Pt -0.52 -0.73 -3.58; Pt 3.82 -0.78 -1.40; Pt -3.39 1.58 -1.79"}, "site at the step's foot": {"nearest_neighbours_A": "2 Pt at 2.59, 2 Pt at 2.64, 1 Pt at 2.73", "distance_beyond_the_edge's_row_A": 2.31, "height_over_the_edge's_row_A": -0.06, "most_displaced_atom_of_the_slab": "Pt, by 0.20 Å", "adatom's_Bader_charge_e": -0.04, "adatom's_Hirshfeld_moment_muB": 0.0, "change_in_the_work_function_eV": -0.08, "atoms_around_the_adatom_A": "Pt 0.00 0.00 0.00; Pt 1.49 -0.02 -2.11; Pt -1.49 -0.02 -2.11; Pt 1.39 2.22 -0.34; Pt -1.39 2.22 -0.34; Pt 0.00 -2.29 -1.48; Pt 0.00 2.34 -2.66; Pt -2.79 -2.34 -1.60; Pt 2.79 -2.34 -1.60"}, "saddle along the step's foot": {"energy_over_the_terrace_site_eV": -0.289, "nearest_neighbours_A": "1 Pt at 2.47, 1 Pt at 2.65, 1 Pt at 2.74, 1 Pt at 2.76", "distance_beyond_the_edge's_row_A": 2.87, "height_over_the_edge's_row_A": -0.06, "most_displaced_atom_of_the_slab": "Pt, by 0.36 Å", "adatom's_Bader_charge_e": -0.03, "adatom's_Hirshfeld_moment_muB": 0.0, "change_in_the_work_function_eV": -0.11, "adatom's_rough_share_of_the_motion_along_the_path": 0.86, "atoms_around_the_adatom_A": "Pt 0.00 0.00 0.00; Pt 0.03 0.53 -2.41; Pt 0.03 2.62 -0.43; Pt -1.35 -1.78 -1.58; Pt 1.40 -1.78 -1.57; Pt -2.77 0.51 -2.05; Pt 2.83 0.51 -2.06; Pt -2.75 2.73 -0.48; Pt 2.81 2.73 -0.49"}}, "clean_surface": {"work_function_eV": {"PBEsol": 5.7, "r²SCAN+rVV10": 5.69, "RPBE": 5.43}, "largest_Hirshfeld_moment_of_an_atom_muB": {"PBEsol": 0.0, "r²SCAN+rVV10": 0.25, "RPBE": 0.0}}, "free_atom": {"moment_muB": {"PBEsol": 2.0, "r²SCAN+rVV10": 2.0, "RPBE": 2.0}, "has_fractional_occupations_in": ["PBEsol"]}, "notes_on_the_results": {"doubts": ["The clean slab is magnetic in r²SCAN+rVV10 (up to 0.25 μB on an atom), but not in PBEsol and RPBE. That magnetism may be an error of the functional, which its values then carry."]}, "run_times": ["r²SCAN+rVV10 relaxation of a bulk metal in the DFT code (1 atoms): 10 s on 8 vCPUs (AMD EPYC).", "r²SCAN+rVV10 relaxation of a clean slab (80 atoms): 2,640 s on 16 vCPUs (AMD EPYC).", "PBEsol relaxation of a bulk metal in the DFT code (1 atoms): 7 s on 8 vCPUs (AMD EPYC).", "PBEsol relaxation of a clean slab, 2 runs (80 atoms): 131 to 319 s each on 16 vCPUs (AMD EPYC).", "search for sites and paths on the learned potential PET-MAD-S v1.6.0 (81 atoms): 645 s on 8 vCPUs (AMD EPYC).", "PBEsol single points that steer the search in the DFT code, 7 runs (81 atoms): 54 to 167 s each on 16 vCPUs (AMD EPYC).", "search for sites and paths on the learned potential PET-OMAD-S v1.0.0, corrected to the DFT points so far, 7 runs (81 atoms): 99 to 410 s each on 8 vCPUs (AMD EPYC).", "PBEsol points that settle a minimum, and its search for lower states, in the DFT code, 4 runs (81 atoms): 281 to 339 s each on 16 vCPUs (AMD EPYC).", "PBEsol points that settle a saddle, and its search for lower states, in the DFT code, 4 runs (81 atoms): 390 to 1,006 s each on 16 vCPUs (AMD EPYC).", "PBEsol single point of a clean slab, with the search for lower states, in the DFT code (80 atoms): 296 s on 16 vCPUs (AMD EPYC).", "PBEsol states of a free atom in the DFT code (1 atoms): 16 s on 8 vCPUs (AMD EPYC).", "PBEsol single points for the adatom's vibrations in the DFT code, 6 runs (81 atoms): 153 to 177 s each on 16 vCPUs (AMD EPYC).", "r²SCAN+rVV10 single point of a clean slab, with the search for lower states, in the DFT code (80 atoms): 978 s on 16 vCPUs (AMD EPYC).", "r²SCAN+rVV10 states of a free atom in the DFT code (1 atoms): 323 s on 8 vCPUs (AMD EPYC).", "r²SCAN+rVV10 points that settle a minimum, and its search for lower states, in the DFT code, 3 runs (81 atoms): 1,200 to 1,454 s each on 16 vCPUs (AMD EPYC).", "r²SCAN+rVV10 points that settle a saddle, and its search for lower states, in the DFT code, 3 runs (81 atoms): 1,567 to 2,065 s each on 16 vCPUs (AMD EPYC).", "r²SCAN+rVV10 points that settle a saddle, and its search for lower states, in the DFT code (81 atoms): 2,748 s on 32 vCPUs (AMD EPYC).", "RPBE relaxation of a bulk metal in the DFT code (1 atoms): 8 s on 8 vCPUs (AMD EPYC).", "RPBE relaxation of a clean slab, 2 runs (80 atoms): 104 to 449 s each on 16 vCPUs (AMD EPYC).", "RPBE single point of a clean slab, with the search for lower states, in the DFT code (80 atoms): 444 s on 16 vCPUs (AMD EPYC).", "RPBE states of a free atom in the DFT code (1 atoms): 24 s on 8 vCPUs (AMD EPYC).", "RPBE points that settle a minimum, and its search for lower states, in the DFT code, 3 runs (81 atoms): 313 to 357 s each on 16 vCPUs (AMD EPYC).", "RPBE points that settle a saddle, and its search for lower states, in the DFT code, 4 runs (81 atoms): 335 to 1,211 s each on 16 vCPUs (AMD EPYC)."]}